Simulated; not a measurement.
{"formula": "Mg30CoFeO32", "space_group": "P4/mmm", "property": "relaxed structure and formation energy", "method": {"name": "r²SCAN+U (U = 2.3 eV on Co and 2.5 eV on Fe)", "program": "dft", "known_error": "On oxides and halides with a U in our tests, it missed measured formation enthalpies by 0.03 eV per atom and volumes by 1% on average. Its competing phases and elements may have used any of our builds. Put on one zero, their energies agreed within 0.13 meV per atom in nine of ten, but about one magnetic run in fifty ended in another state."}, "notes": ["A learned potential took the relaxation's first steps, and DFT finished it. No distortion of lower symmetry was looked for, except any that an order of spins or orbitals brings, so the crystal may be unstable against one.", "The hull is built from a list of measured and predicted phases of these elements, in the same method. Most of those were relaxed by a learned potential and then loosely by DFT, which in a few left the potential's cell as it was.", "The energies of the metals with a U, and of O₂, F₂ and Cl₂, each have a shift that is fitted to measured formation enthalpies.", "A label such as Mg1 counts that element's sites, in the structure's order.", "The formation energy is relative to hcp Mg, Co's fitted energy, Fe's fitted energy and O₂'s fitted energy.", "Our list of phases has no other structure of this formula, so none was compared.", "The relaxed crystal is itself among the listed phases, one from the Materials Project.", "In our tests on oxides, the gap in r²SCAN with a U missed measured ones by 0.5 eV on average, and was about as often too wide as too narrow.", "r²SCAN+U can choose the wrong magnetic order, or give one to a crystal that really has none."], "caution": "Some of these results are doubtful; see the notes after them.", "structure": {"cell": {"a": 8.42, "c": 8.429}, "sites": [["Mg", "1a", 0, 0, 0], ["Mg", "1b", 0, 0, 0.5], ["Mg", "2e", 0, 0.5, 0.5], ["Mg", "2f", 0, 0.5, 0], ["Mg", "4j", 0.2503, 0.2503, 0], ["Mg", "4k", 0.2494, 0.2494, 0.5], ["Mg", "8s", 0.2501, 0, 0.2498], ["Mg", "8t", 0.25, 0.5, 0.2493], ["Co", "1c", 0.5, 0.5, 0], ["Fe", "1d", 0.5, 0.5, 0.5], ["O", "2g", 0, 0, 0.2501], ["O", "2h", 0.5, 0.5, 0.2459], ["O", "4i", 0, 0.5, 0.2501], ["O", "4l", 0.2496, 0, 0], ["O", "4m", 0.2497, 0, 0.5], ["O", "4n", 0.2459, 0.5, 0], ["O", "4o", 0.2466, 0.5, 0.5], ["O", "8r", 0.2504, 0.2504, 0.2501]], "relaxed_in": "r²SCAN+U (U = 2.3 eV on Co and 2.5 eV on Fe)", "before_relaxation": {"source": "a calculated one from the Materials Project", "space_group": "P4/mmm", "cell": {"a": 8.52, "c": 8.52}, "sites": [["Mg", "1a", 0, 0, 0], ["Mg", "1b", 0, 0, 0.5], ["Mg", "2e", 0, 0.5, 0.5], ["Mg", "2f", 0, 0.5, 0], ["Mg", "4j", 0.2495, 0.2495, 0], ["Mg", "4k", 0.2504, 0.2504, 0.5], ["Mg", "8s", 0.2502, 0, 0.2503], ["Mg", "8t", 0.2498, 0.5, 0.2491], ["Co", "1c", 0.5, 0.5, 0], ["Fe", "1d", 0.5, 0.5, 0.5], ["O", "2g", 0, 0, 0.2492], ["O", "2h", 0.5, 0.5, 0.2554], ["O", "4i", 0, 0.5, 0.249], ["O", "4l", 0.2499, 0, 0], ["O", "4m", 0.2494, 0, 0.5], ["O", "4n", 0.2506, 0.5, 0], ["O", "4o", 0.2424, 0.5, 0.5], ["O", "8r", 0.2504, 0.2504, 0.249]]}}, "values": {"formation_energy_eV_per_atom": -2.938, "energy_above_hull_meV_per_atom": 6, "band_gap_eV": 2.43, "density_g_per_cm3": 3.77, "volume_Å3_per_atom": 9.34, "magnetic_order": "ferrimagnetic", "kind_of_order_is_decided_in_this_method": false, "net_moment_μB_per_formula_unit": 1.0, "dimensions_of_bonding": 3, "is_polar": false, "nearest_neighbours_Å": {"Co–O": 2.07, "Mg–O": 2.07, "Fe–O": 2.13}, "neighbours": {"Mg1, Mg2, Mg3, Mg4, Mg5, Mg6, Mg7 and Mg8": "6 O at 2.07 to 2.11 Å [MgO₆ octahedron]", "Co": "6 O (2 at 2.07 and 4 at 2.14 Å) [CoO₆ octahedron]", "Fe": "6 O (4 at 2.13 and 2 at 2.14 Å) [FeO₆ octahedron]", "O1, O3, O4, O5 and O8": "6 Mg at 2.10 to 2.11 Å", "O2": "1 Co at 2.07 Å, 4 Mg at 2.11 Å and 1 Fe at 2.14 Å", "O6": "5 Mg (1 at 2.07 and 4 at 2.10 Å) and 1 Co at 2.14 Å", "O7": "5 Mg (1 at 2.08 and 4 at 2.11 Å) and 1 Fe at 2.13 Å"}, "shortest_distances_of_other_pairs_Å": {"Mg–Mg": 2.97, "Mg–Co": 2.97, "Mg–Fe": 2.98}, "lowest_mixture_of_other_formulas": [{"formula": "MgO", "space_group": "Fm-3m", "share_of_atoms": 0.875, "formation_energy_eV_per_atom": -3.047, "structure_is_from": "the Materials Project"}, {"formula": "Mg3CoO4", "space_group": "Pm-3m", "share_of_atoms": 0.062, "formation_energy_eV_per_atom": -2.597, "structure_is_from": "the Materials Project"}, {"formula": "MgFe2O4", "space_group": "P4_122", "share_of_atoms": 0.055, "formation_energy_eV_per_atom": -2.111, "structure_is_from": "the Materials Project"}, {"formula": "Co", "share_of_atoms": 0.008}], "energy_above_that_mixture_meV_per_atom": 6}, "notes_on_the_results": {"notes": ["Through its 6 O, each Mg shares edges with 10 to 12 Mg, 0 to 1 Co and 0 to 1 Fe, and corners with 4 to 6 Mg (Mg–O–Mg 178 to 180°), 0 to 2 Co and 0 to 2 Fe. Through its 6 O, Co shares edges with 12 Mg, and corners with 4 Mg and 2 Fe. Through its 6 O, Fe shares edges with 12 Mg, and corners with 4 Mg and 2 Co.", "The lowest calculated mixture of competing phases rests on the fitted energy of Co, with which that metal's compounds are usually off by 0.1 eV for each of its atoms, and seldom by over 0.3. Alloys and other metal-rich compounds of Co are left out in r²SCAN+U, and one of them might lower the mixture.", "The magnetic order is undecided, since the lowest states are too close to rank with confidence.", "Occupations of the d shells' natural orbitals, out of 1 for each spin, with U = 2.3 eV on Co and 2.5 eV on Fe: Co, majority 1.00 × 4, 0.99 and minority 0.99 × 2, 0.15, 0.12, 0.05; Fe, majority 1.00 × 4, 0.99 and minority 0.99, 0.13, 0.11, 0.04 × 2.", "The electrons with a U may settle in several states, and this is the lowest that a search found in this cell. The orbitals with a U have less symmetry than the starting structure, and the atoms were free to follow.", "Whether the band gap is direct is left open, since the calculated cell is nearly 32 copies of a smaller one, whose bands it folds together."]}, "run_times": {"relaxation_and_ground_state": ["The learned potential PET-OMat, first guess at the structure, which DFT may not use (64 atoms): 7 s on 4 vCPUs (Intel Xeon).", "r²SCAN+U single point, 3 runs (64 atoms, 3×3×3 k-mesh, spin-polarised): 51 to 64 s each on 16 vCPUs (Intel Xeon), summing to 3.0 min.", "r²SCAN+U search for the lowest filling of the orbitals, 2 runs (64 atoms, 4 k-points, spin-polarised, light settings): 6.5 to 7.2 min each on 16 vCPUs (Intel Xeon).", "r²SCAN+U search for the lowest filling of the orbitals (64 atoms, 4 k-points, spin-polarised, light settings): 77 s on 4 vCPUs (Intel Xeon).", "r²SCAN+U single point, 21 runs: from 14 s (64 atoms, 18 k-points, light settings) to 71 s (64 atoms, 16 k-points, spin-polarised, light settings) on 16 vCPUs (Intel Xeon), summing to 14 min.", "r²SCAN+U relaxation, 7 runs (spin-polarised): from 41 s (64 atoms, 16 k-points, 5 steps) to 6.9 min (128 atoms, 48 k-points, 4 steps) on 16 vCPUs (Intel Xeon), summing to 22 min.", "r²SCAN+U single point with band energies, 2 runs (64 atoms, 96 k-points, spin-polarised): 1.7 min (bands at 61 k-points) and 2.6 min (bands at 49 k-points) on 16 vCPUs (Intel Xeon).", "Together these used 15 vCPU-hours."]}}